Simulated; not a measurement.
{"formula": "Cs3Sb2Cl9", "space_group": "P-3m1", "property": "shifts of the vibrations at Γ with pressure", "method": {"name": "harmonic modes at Γ, from force constants by displacements in r²SCAN+rVV10, in cells with 2% less and more volume, with the shape and atoms relaxed", "program": "The DFT code, with our own scripts for the modes and their slopes", "known_error": "In our tests on 14 insulators without moments, half of 62 measured slopes, all under 10 cm⁻¹ per GPa, were met within 0.4, and nine in ten within 1.1."}, "notes": ["A Grüneisen parameter is −d ln ν/d ln V, and a slope is that times the frequency over the bulk modulus, both at zero pressure and 0 K.", "Under 50 cm⁻¹ neither a Grüneisen parameter nor a slope counts as a value, since a small error in the forces can change them much.", "In our tests, two codes' Grüneisen parameters differed by up to 0.15 for lines above 170 cm⁻¹, and mostly by up to 0.4 for those from 90 to 150, and none under 90 was compared. For a line near 90 cm⁻¹ that pressure softens fast, they were −5.9 and −4.4.", "Polar modes are taken at their transverse frequencies.", "The values leave out spin–orbit coupling.", "The remaining notes are on the crystal's structure and ground state.", "The gap of a halide in r²SCAN+rVV10 is typically 25 to 35% too narrow, by our tests.", "With spin–orbit coupling a gap in r²SCAN+rVV10 is usually too narrow, so it needn't be nearer the real one than the gap without."], "structure": {"cell": {"a": 7.497, "c": 9.232}, "sites": [["Cs", "1a", 0, 0, 0], ["Cs", "2d", "1/3", "2/3", 0.3311], ["Sb", "2d", "1/3", "2/3", 0.8094], ["Cl", "3e", 0.5, 0, 0], ["Cl", "6i", 0.1714, 0.8286, 0.6611]], "relaxed_in": "r²SCAN+rVV10", "starting_structure": "a measured one from the Crystallography Open Database"}, "values": {"highest_mode_slope_cm-1_per_GPa": 7.2, "highest_mode_gruneisen_parameter": 0.38, "least_gruneisen_parameter_of_modes_from_50_cm-1": 0.24, "modes": [{"frequency_cm-1": 35, "symmetry": "A2u", "allowed_in": "infrared", "gruneisen_parameter": null, "slope_cm-1_per_GPa": null, "kinetic_energy_and_motion": "Cs 91%"}, {"frequency_cm-1": 36, "symmetry": "Eu", "allowed_in": "infrared", "gruneisen_parameter": null, "slope_cm-1_per_GPa": null, "kinetic_energy_and_motion": "Cl 58%, Cs 42%"}, {"frequency_cm-1": 41, "symmetry": "Eg", "allowed_in": "Raman", "gruneisen_parameter": null, "slope_cm-1_per_GPa": null, "kinetic_energy_and_motion": "Cs 76%, Cl 18%"}, {"frequency_cm-1": 43, "symmetry": "A1u", "allowed_in": "neither Raman nor infrared", "gruneisen_parameter": null, "slope_cm-1_per_GPa": null, "kinetic_energy_and_motion": "Cl 100%"}, {"frequency_cm-1": 47, "symmetry": "A1g", "allowed_in": "Raman", "gruneisen_parameter": null, "slope_cm-1_per_GPa": null, "kinetic_energy_and_motion": "Cs 93%"}, {"frequency_cm-1": 51, "symmetry": "Eu", "allowed_in": "infrared", "gruneisen_parameter": 3.1, "slope_cm-1_per_GPa": 10.2, "kinetic_energy_and_motion": "Cs 57%, Cl 43%"}, {"frequency_cm-1": 54, "symmetry": "Eu", "allowed_in": "infrared", "gruneisen_parameter": 2.8, "slope_cm-1_per_GPa": 9.5, "kinetic_energy_and_motion": "Cs 56%, Sb 24%, Cl 20%"}, {"frequency_cm-1": 55, "symmetry": "Eg", "allowed_in": "Raman", "gruneisen_parameter": 2.6, "slope_cm-1_per_GPa": 9.1, "kinetic_energy_and_motion": "Cl 72%, Cs 21%"}, {"frequency_cm-1": 58, "symmetry": "A2u", "allowed_in": "infrared", "gruneisen_parameter": 2.1, "slope_cm-1_per_GPa": 7.8, "kinetic_energy_and_motion": "Cs 65%, Cl 18%, Sb 16%"}, {"frequency_cm-1": 63, "symmetry": "A2g", "allowed_in": "neither Raman nor infrared", "gruneisen_parameter": 2.3, "slope_cm-1_per_GPa": 9.1, "kinetic_energy_and_motion": "Cl 100%"}, {"frequency_cm-1": 82, "symmetry": "Eu", "allowed_in": "infrared", "gruneisen_parameter": 1.8, "slope_cm-1_per_GPa": 9.3, "kinetic_energy_and_motion": "Cl 98%"}, {"frequency_cm-1": 83, "symmetry": "A1u", "allowed_in": "neither Raman nor infrared", "gruneisen_parameter": 2.1, "slope_cm-1_per_GPa": 11.0, "kinetic_energy_and_motion": "Cl 100%"}, {"frequency_cm-1": 93, "symmetry": "A1g", "allowed_in": "Raman", "gruneisen_parameter": 1.9, "slope_cm-1_per_GPa": 11.6, "kinetic_energy_and_motion": "Cl 53%, Sb 40%"}, {"frequency_cm-1": 96, "symmetry": "Eu", "allowed_in": "infrared", "gruneisen_parameter": 1.8, "slope_cm-1_per_GPa": 11.0, "kinetic_energy_and_motion": "Cl 91%"}, {"frequency_cm-1": 103, "symmetry": "Eg", "allowed_in": "Raman", "gruneisen_parameter": 1.0, "slope_cm-1_per_GPa": 6.4, "kinetic_energy_and_motion": "Cl 55%, Sb 43%"}, {"frequency_cm-1": 106, "symmetry": "A2u", "allowed_in": "infrared", "gruneisen_parameter": 1.2, "slope_cm-1_per_GPa": 8.4, "kinetic_energy_and_motion": "Cl 87%"}, {"frequency_cm-1": 118, "symmetry": "Eu", "allowed_in": "infrared", "gruneisen_parameter": 0.8, "slope_cm-1_per_GPa": 6.0, "kinetic_energy_and_motion": "Cl 100%"}, {"frequency_cm-1": 124, "symmetry": "Eg", "allowed_in": "Raman", "gruneisen_parameter": 0.6, "slope_cm-1_per_GPa": 4.8, "kinetic_energy_and_motion": "Cl 80%, Sb 19%"}, {"frequency_cm-1": 127, "symmetry": "A2u", "allowed_in": "infrared", "gruneisen_parameter": 0.3, "slope_cm-1_per_GPa": 2.6, "kinetic_energy_and_motion": "Cl 95%"}, {"frequency_cm-1": 143, "symmetry": "A1g", "allowed_in": "Raman", "gruneisen_parameter": 0.4, "slope_cm-1_per_GPa": 3.3, "kinetic_energy_and_motion": "Cl 64%, Sb 35%"}, {"frequency_cm-1": 167, "symmetry": "Eu", "allowed_in": "infrared", "gruneisen_parameter": 1.6, "slope_cm-1_per_GPa": 16.6, "kinetic_energy_and_motion": "Cl 70%, Sb 30%; stretches Sb–Cl"}, {"frequency_cm-1": 194, "symmetry": "A2u", "allowed_in": "infrared", "gruneisen_parameter": 0.99, "slope_cm-1_per_GPa": 12.3, "kinetic_energy_and_motion": "Cl 67%, Sb 32%; stretches Sb–Cl"}, {"frequency_cm-1": 248, "symmetry": "Eg", "allowed_in": "Raman", "gruneisen_parameter": 0.24, "slope_cm-1_per_GPa": 3.8, "kinetic_energy_and_motion": "Cl 74%, Sb 26%; stretches Sb–Cl"}, {"frequency_cm-1": 257, "symmetry": "Eu", "allowed_in": "infrared", "gruneisen_parameter": 0.42, "slope_cm-1_per_GPa": 6.8, "kinetic_energy_and_motion": "Cl 89%; stretches Sb–Cl"}, {"frequency_cm-1": 278, "symmetry": "A2u", "allowed_in": "infrared", "gruneisen_parameter": 0.36, "slope_cm-1_per_GPa": 6.4, "kinetic_energy_and_motion": "Cl 97%; stretches Sb–Cl"}, {"frequency_cm-1": 300, "symmetry": "A1g", "allowed_in": "Raman", "gruneisen_parameter": 0.38, "slope_cm-1_per_GPa": 7.2, "kinetic_energy_and_motion": "Cl 80%, Sb 20%; stretches Sb–Cl"}], "bulk_modulus_GPa": 16, "percent_change_of_axes_for_1_percent_of_volume": {"a": 0.39, "c": 0.23}}, "ground_state": {"method": "r²SCAN+rVV10", "program": "dft", "energy_above_hull_meV_per_atom": 0, "magnetic_order": "none"}, "notes_on_the_results": {"notes": ["A separate calculation of its harmonic spectrum, by frozen waves, found no imaginary mode at its own wavevectors.", "The remaining notes are on the crystal's structure and ground state.", "The crystal's relaxation began in space group P321 with 14 atoms in the primitive cell, and ended within 0.03 Å of the higher symmetry of space group P-3m1."]}, "run_times": {"this_property": ["r²SCAN+rVV10 relaxation in a fixed cell, 5 runs (14 atoms, 100 k-points): from 9 s (1 step) to 21 s (6 steps) on 16 vCPUs, summing to 71 s.", "r²SCAN+rVV10 finite-difference Γ-point phonons with their ground state, 3 runs (14 atoms, 36 k-points): 83 s to 2.1 min each on 16 vCPUs (Intel Xeon), summing to 5.0 min.", "Together these used 99 vCPU-minutes."]}}